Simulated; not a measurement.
{"formula": "NbS2Cl2", "space_group": "C2/m", "property": "band gap under pressure", "method": {"name": "r²SCAN+rVV10, from cells of slightly less and more volume with the shape and atoms relaxed, at 0 K", "program": "dft", "known_error": "In our tests of r²SCAN on nine mostly stiff crystals without moments, the gap's dE/d ln V was on average 1.0 eV from the measured one and its dE/dP 7 meV per GPa, though a soft crystal's error per GPa can be many times that."}, "notes": ["Its molecules, chains or layers are only weakly bound to one another, so the modulus, and any slope per GPa, is rough.", "The remaining notes are on the crystal's structure and ground state.", "The gap in r²SCAN+rVV10 is typically 20 to 30% too narrow, by our tests."], "structure": {"cell": {"a": 6.258, "b": 11.107, "c": 6.666, "beta": 110.84}, "sites": [["Nb", "4g", 0, 0.129, 0], ["S", "4i", 0.1513, 0, 0.326], ["S", "4i", 0.3448, 0, 0.1413], ["Cl", "8j", 0.2235, 0.2075, 0.769]], "relaxed_in": "r²SCAN+rVV10", "starting_structure": "a measured one from the Crystallography Open Database"}, "values": {"gap_slope_with_pressure_meV_per_GPa": -43.2, "gap_slope_with_log_volume_eV": 1.03, "least_direct_gap_slope_with_log_volume_eV": 1.03, "hydrostatic_bulk_modulus_GPa": 23.8}, "ground_state": {"method": "r²SCAN+rVV10", "program": "dft", "energy_above_hull_meV_per_atom": 0, "band_gap_eV": 1.64, "magnetic_order": "none"}, "notes_on_the_results": {"notes": ["With 2% less and more volume (steps of 0.02 in ln V), and the shape and atoms relaxed, the pressure changes by +0.53 and −0.42 GPa, which is a bulk modulus of 23.8 GPa. Each 1% of volume changes a by 0.20%, b by 0.07% and c by 0.71%, and the angles too.", "The r²SCAN+rVV10 gap changes by −22 meV when squeezed and by +19 meV when stretched, so dE/d ln V is 1.03 eV and dE/dP is −43.2 meV per GPa.", "The gap stays direct, so the least direct gap has nearly the same slope."]}, "run_times": {"this_property": ["r²SCAN+rVV10 relaxation in a fixed cell, 9 runs (10 atoms, 180 k-points): from 8 s (1 step) to 25 s (5 steps) on 16 vCPUs (AMD EPYC), summing to 2.0 min.", "r²SCAN+rVV10 single point with band energies, 3 runs (10 atoms, bands at 59 k-points): from 6 s (48 k-points) to 11 s (45 k-points) on 16 vCPUs (AMD EPYC), summing to 25 s.", "Together these used 39 vCPU-minutes."]}}